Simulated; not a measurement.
{"formula": "Pd6PtAg2", "space_group": "C2/m", "property": "magnetic ground state among collinear orders", "method": {"name": "r²SCAN", "program": "dft", "known_error": "On metals with no moment on V to Ni or in an f shell in our tests, it told rightly whether a magnet has a net moment or is an antiferromagnet in 4 of 7, gave moments to 7 of 18 that have no magnetic order, and made weak magnets' moments several times too large. Its competing phases and elements may have used any of our builds. Put on one zero, their energies agreed within 0.13 meV per atom in nine of ten, but about one magnetic run in fifty ended in another state."}, "notes": ["The moments are spins alone, and a site's is that within a sphere whose radius is about 0.4 of its atom's shortest bond.", "A label such as Pd1 counts that element's sites, in the structure's order.", "The values with spin–orbit coupling rest on a further run, with no atom moved and the spins started along c. All the others leave it out.", "The magnetic orders were compared without spin–orbit coupling, which is strong on Pt, and can change which is lowest."], "caution": "Some of these results are doubtful; see the notes after them.", "structure": {"cell": {"a": 8.809, "b": 3.948, "c": 8.404, "beta": 108.03}, "sites": [["Pd", "4i", 0.0039, 0, 0.672], ["Pd", "4i", 0.3299, 0, 0.109], ["Pd", "4i", 0.3396, 0, 0.7838], ["Pt", "2a", 0, 0, 0], ["Ag", "4i", 0.3327, 0, 0.4437]], "relaxed_in": "r²SCAN", "starting_structure": "a calculated one from the Alexandria database"}, "values": {"magnetic_order": "ferromagnetic", "kind_of_order_is_decided_in_this_method": false, "net_moment_μB_per_formula_unit": 1.84, "magnetisation_T": 0.15, "site_moments_μB": {"Pd1": 0.16, "Pd2": 0.31, "Pd3": 0.26, "Pt": 0.43}, "spin_polarisation_at_fermi_level_percent": -42, "with_spin_orbit": {"sizes_of_spin_moments_μB": {"Pd": 0.13, "Pt": 0.22}, "net_spin_moment_μB_per_formula_unit": 0.95}, "without_it_on_the_same_k_points": {"sizes_of_spin_moments_μB": {"Pd": {"from": 0.16, "to": 0.32}, "Pt": 0.43}, "net_spin_moment_μB_per_formula_unit": 1.86}, "list_of_orders": [{"order": "parallel spins", "energy_meV_per_magnetic_atom": 0}, {"order": "spins opposed in all of the Pd3–Pd3 pairs at 4.94 Å (0.2 μB on only 2/3 of the Pd)", "energy_meV_per_magnetic_atom": 0.5}, {"order": "no moments", "energy_meV_per_magnetic_atom": 3.3}]}, "ground_state": {"method": "r²SCAN", "program": "dft", "energy_above_hull_meV_per_atom": 20}, "notes_on_the_results": {"notes": ["By their coarse meshes of k-points, the list's energies can be several meV off.", "The polarisation is averaged over about 0.1 eV, and is negative since it favours the minority spin.", "The magnetic order is undecided, since the lowest states are too close to rank with confidence. One of them has opposed spins and no net moment, and the values are for another. DFT often gives a metal weak moments that the real one lacks, so this one's may not be real.", "This is the lowest state found from 46 collinear starts. The list's distances and energies, per magnetic atom, are from rougher runs with fewer k-points, on the structure relaxed from parallel spins. With the two compared states relaxed and with the full k-points, the best other state lies 0.9 meV per magnetic atom higher. The atoms that count as magnetic here are 2/3 of the Pd and all of the Pt."]}}